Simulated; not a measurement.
{"formula": "CrZn7", "space_group": "Fm-3m", "property": "relaxed structure and formation energy", "method": {"name": "r²SCAN", "program": "dft", "known_error": "On magnetic metals in our tests, it missed measured formation enthalpies by 0.08 eV per atom and volumes by 2% on average. Its competing phases and elements may have used any of our builds. Put on one zero, their energies agreed within 0.13 meV per atom in nine of ten, but about one magnetic run in fifty ended in another state."}, "notes": ["A learned potential took the relaxation's first steps, and DFT finished it. No distortion of lower symmetry was looked for, except any that an order of spins or orbitals brings, so the crystal may be unstable against one.", "The hull is built from a list of measured and predicted phases of these elements, in the same method. Most of those were relaxed by a learned potential and then loosely by DFT, which in a few left the potential's cell as it was.", "In our tests the cohesive energies of 22 transition metals missed by 0.4 eV per atom on average, and a compound carries its elements' errors in proportion.", "The states at the Fermi level are averaged over about 0.1 eV.", "A label such as Zn1 counts that element's sites, in the structure's order.", "The formation energy is relative to antiferromagnetic bcc Cr and hcp Zn.", "Our list of phases has no other structure of this formula, so none was compared.", "r²SCAN puts the magnetic metals Cr, Fe and Co too low in energy beside many of their compounds, so one that has been made can seem unstable, most of all where that element is among its competing phases. In our tests, the formation energies of CoSb, Co₂P, Zr₂Co, HfCo₂, FeGe, FeSi and Cr₃Si lay about 0.1 to 0.2 eV per atom above measured ones, but those of Pt's alloys with Cr or Fe (CrPt₃, FePt, FePt₃ and Fe₃Pt) lay about as far below.", "r²SCAN can give a metal moments that are too large, or that the real one lacks, and can choose the wrong order."], "caution": "Some of these results are doubtful; see the notes after them.", "structure": {"cell": {"a": 7.678}, "sites": [["Cr", "4a", 0, 0, 0], ["Zn", "4b", 0.5, 0.5, 0.5], ["Zn", "24d", 0, 0.25, 0.25]], "relaxed_in": "r²SCAN", "before_relaxation": {"source": "a calculated one, made by putting other elements into a structure from the Materials Project or the Crystallography Open Database and relaxing it with the learned potential PET-OMat", "space_group": "Fm-3m", "cell": {"a": 7.695}, "sites": [["Cr", "4a", 0, 0, 0], ["Zn", "4b", 0.5, 0.5, 0.5], ["Zn", "24d", 0, 0.25, 0.25]]}}, "values": {"formation_energy_eV_per_atom": -0.002, "energy_above_hull_meV_per_atom": 41, "cohesive_energy_eV_per_atom": 1.73, "band_gap_eV": 0.0, "states_at_fermi_level_per_eV_per_atom": 0.28, "unenhanced_sommerfeld_coefficient_mJ_per_K2_per_mol_of_atoms": 0.67, "density_g_per_cm3": 7.48, "volume_Å3_per_atom": 14.14, "magnetic_order": "antiferromagnetic", "kind_of_order_is_decided_in_this_method": true, "net_moment_μB_per_formula_unit": 0.0, "dimensions_of_bonding": 3, "is_polar": false, "nearest_neighbours_Å": {"Cr–Zn": 2.71, "Zn–Zn": 2.71}, "neighbours": {"Cr": "12 Zn at 2.71 Å [cuboctahedron]", "Zn1": "12 Zn at 2.71 Å [cuboctahedron]", "Zn2": "2 Cr at 2.71 Å and 10 Zn at 2.71 Å [cuboctahedron]"}, "lowest_mixture_of_other_formulas": [{"formula": "Zn", "share_of_atoms": 0.625}, {"formula": "CrZn2", "space_group": "P6_3/mmc", "share_of_atoms": 0.375, "formation_energy_eV_per_atom": -0.114, "structure_is_by_analogy": true}], "energy_above_that_mixture_meV_per_atom": 41}, "notes_on_the_results": {"notes": ["The relaxed crystal is itself among the listed phases, one built by analogy with a form of MoZn₇.", "In its magnetic order, a distortion strains the crystal by up to 1.9%, which is averaged out in the structure that is given."]}, "run_times": {"relaxation_and_ground_state": ["The learned potential PET-OMat, first guess at the structure, which DFT may not use (8 atoms): 11 s on 4 vCPUs (AMD EPYC).", "r²SCAN single point, 6 runs (spin-polarised): from 8 s (8 atoms, 5×5×5 k-mesh) to 20 s (16 atoms, 216 k-points, light settings) on 4 vCPUs, summing to 76 s.", "r²SCAN single point, 4 runs (16 atoms, spin-polarised): from 7 s (392 k-points) to 9 s (216 k-points, light settings) on 16 vCPUs (AMD EPYC), summing to 33 s.", "r²SCAN relaxation (8 atoms, 7×7×7 k-mesh, spin-polarised, 5 steps): 15 s on 4 vCPUs (Intel Xeon).", "r²SCAN relaxation, 2 runs (16 atoms, spin-polarised): 13 s (245 k-points, 5 steps) and 15 s (392 k-points, 4 steps) on 16 vCPUs (AMD EPYC).", "r²SCAN single point with band energies (16 atoms, 392 k-points, bands at 100 k-points, spin-polarised): 21 s on 16 vCPUs (AMD EPYC).", "Together these used 29 vCPU-minutes."]}}